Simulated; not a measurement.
{"formula": "Ca6PdZn5", "space_group": "Cmmm", "property": "relaxed structure and formation energy", "method": {"name": "r²SCAN", "program": "dft", "known_error": "On alloys and other crystals with few anions or none in our tests, it missed measured formation enthalpies by 0.05 eV per atom and volumes by 1.5% on average. Its competing phases and elements may have used any of our builds. Put on one zero, their energies agreed within 0.13 meV per atom in nine of ten, but about one magnetic run in fifty ended in another state."}, "notes": ["A learned potential took the relaxation's first steps, and DFT finished it. No distortion of lower symmetry was looked for, except any that an order of spins or orbitals brings, so the crystal may be unstable against one.", "The hull is built from a list of measured and predicted phases of these elements, in the same method. Most of those were relaxed by a learned potential and then loosely by DFT, which in a few left the potential's cell as it was.", "In our tests the cohesive energies of 22 transition metals missed by 0.4 eV per atom on average, and a compound carries its elements' errors in proportion.", "The states at the Fermi level are averaged over about 0.1 eV.", "A label such as Ca1 counts that element's sites, in the structure's order.", "The formation energy is relative to fcc Ca, fcc Pd (ferromagnetic in r²SCAN, unlike the real metal; the moments lower that metal by about 10 meV per Pd atom) and hcp Zn.", "Our list of phases has no other structure of this formula, so none was compared."], "structure": {"cell": {"a": 5.128, "b": 15.378, "c": 7.252}, "sites": [["Ca", "4k", 0, 0, 0.2429], ["Ca", "8n", 0, 0.3365, 0.2469], ["Pd", "2b", 0.5, 0, 0], ["Zn", "2c", 0.5, 0, 0.5], ["Zn", "4i", 0, 0.1719, 0], ["Zn", "4j", 0, 0.1674, 0.5]], "relaxed_in": "r²SCAN", "before_relaxation": {"source": "a calculated one from the Alexandria database", "space_group": "Cmmm", "cell": {"a": 5.198, "b": 15.579, "c": 7.227}, "sites": [["Ca", "4k", 0, 0, 0.2436], ["Ca", "8n", 0, 0.3364, 0.2475], ["Pd", "2b", 0.5, 0, 0], ["Zn", "2c", 0.5, 0, 0.5], ["Zn", "4i", 0, 0.1701, 0], ["Zn", "4j", 0, 0.167, 0.5]]}}, "values": {"formation_energy_eV_per_atom": -0.289, "energy_above_hull_meV_per_atom": 55, "cohesive_energy_eV_per_atom": 2.29, "band_gap_eV": 0.0, "states_at_fermi_level_per_eV_per_atom": 0.67, "unenhanced_sommerfeld_coefficient_mJ_per_K2_per_mol_of_atoms": 1.58, "density_g_per_cm3": 3.91, "volume_Å3_per_atom": 23.83, "magnetic_order": "none", "dimensions_of_bonding": 3, "is_polar": false, "nearest_neighbours_Å": {"Ca–Pd": 3.09, "Ca–Zn": 3.1}, "neighbours": {"Ca1": "2 Pd at 3.11 Å, 6 Zn (2 at 3.17 and 4 at 3.18 Å) and 6 Ca (1 at 3.52, 4 at 3.59 and 1 at 3.73 Å)", "Ca2": "1 Pd at 3.09 Å, 7 Zn at 3.10 to 3.18 Å and 6 Ca at 3.58 to 3.70 Å", "Pd": "8 Ca (4 at 3.09 and 4 at 3.11 Å) [cube]", "Zn1": "8 Ca (4 at 3.11 and 4 at 3.17 Å)", "Zn2": "8 Ca (2 at 3.10, 4 at 3.13 and 2 at 3.18 Å)", "Zn3": "8 Ca (4 at 3.15 and 4 at 3.18 Å)"}, "shortest_distances_of_other_pairs_Å": {"Zn–Zn": 3.51, "Pd–Zn": 3.63}, "lowest_mixture_of_other_formulas": [{"formula": "CaZn2", "space_group": "Imma", "share_of_atoms": 0.375, "formation_energy_eV_per_atom": -0.318, "structure_is_from": "the Materials Project"}, {"formula": "CaZn", "space_group": "Pnma", "share_of_atoms": 0.333, "formation_energy_eV_per_atom": -0.252, "structure_is_by_analogy": true}, {"formula": "Ca5Pd2", "space_group": "C2/c", "share_of_atoms": 0.292, "formation_energy_eV_per_atom": -0.484, "structure_is_from": "the Materials Project"}], "energy_above_that_mixture_meV_per_atom": 55}, "notes_on_the_results": {"notes": ["No lower state came from starting with parallel or opposed spins."]}, "run_times": {"relaxation_and_ground_state": ["The learned potential PET-MAD, first guess at the structure, which DFT may not use (12 atoms): 16 s on 4 vCPUs (AMD EPYC).", "r²SCAN single point, 3 runs (12 atoms): from 16 s (144 k-points, light settings) to 34 s (48 k-points, spin-polarised) on 4 vCPUs (AMD EPYC), summing to 68 s.", "r²SCAN single point, 9 runs: from 10 s (12 atoms, 320 k-points) to 34 s (24 atoms, 72 k-points, spin-polarised, light settings) on 16 vCPUs, summing to 2.6 min.", "r²SCAN relaxation, 2 runs (12 atoms, 4 steps): 13 s (144 k-points) and 16 s (320 k-points) on 16 vCPUs (AMD EPYC).", "r²SCAN single point with band energies (12 atoms, 160 k-points, bands at 152 k-points): 22 s on 16 vCPUs (AMD EPYC).", "Together these used 61 vCPU-minutes."]}}